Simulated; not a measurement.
{"formula": "Ge2TeSe", "space_group": "R3m", "property": "point defect", "of": {"defect": "Se on Ge's site", "site": ["Ge", "3a", 0, 0, 0.17]}, "method": {"name": "r²SCAN+rVV10 supercell at one k-point, searched from several starting structures in PBEsol, corrected for its size, and set against HSE06's band edges", "program": "VASP 6.6.1, with our DFT code for the band edges and the permittivity, and pydefect 0.10.1 for the correction", "known_error": "This sort of defect wasn't checked systematically, but donors' levels deeper than 0.1 eV were 0.4 eV from measured ones on average, and anion vacancies' 0.6 eV; formation energies were 0.5 eV off for Schottky and Frenkel pairs, nearly all in halides, and a like calculation of neutral oxygen vacancies was 0.8 eV off."}, "notes": ["Charges from +2 to −4 were calculated, in a supercell of 48 atoms whose images lie 11.4 Å apart. There, at one mean-value k-point, away from Γ, VASP relaxed 25 defect structures with PBEsol, and then, with r²SCAN+rVV10, the best at each charge that the defect held. A relaxation stops, often at its first step in the second functional, once it is predicted to gain under 4 meV more in the first or 8 meV in the second, and that gain is counted. One that runs out of steps may have up to 50 meV left. The size correction (after Kumagai and Oba) uses a static permittivity of 16 to 26 by axis. Of two sites it is on the one that is lowest at a charge of +2, by 0.42 eV in PBEsol. Its other charges were started only there, and on another site its levels may differ.", "Only the nearest neighbours are listed, so longer bonds may be left out.", "The remaining notes are on the crystal's structure and ground state.", "With spin–orbit coupling a gap in r²SCAN+rVV10 is usually too narrow, so it needn't be nearer the real one than the gap without."], "caution": "Some of these results are doubtful; see the notes after them.", "structure": {"cell": {"a": 3.941, "c": 23.933}, "sites": [["Ge", "3a", 0, 0, 0], ["Ge", "3a", 0, 0, 0.17], ["Te", "3a", 0, 0, 0.5681], ["Se", "3a", 0, 0, 0.3864]], "relaxed_in": "r²SCAN+rVV10", "starting_structure": "a calculated one from the Alexandria database"}, "values": {"host_band_gap_eV": 0.45, "stable_charges": [0, -2, -4], "further_charges_may_be_stable": true, "transition_levels": [{"charges": "0/-2", "above_valence_band_eV": 0.07, "below_conduction_band_eV": 0.38}, {"charges": "-2/-4", "above_valence_band_eV": 0.28, "below_conduction_band_eV": 0.17}], "formation_energy_with_fermi_level_at_valence_band_top_eV": {"0": 0.7, "-2": 0.85, "-4": 1.41}, "formation_energy_with_fermi_level_in_mid_gap_eV": 0.39, "growth_for_these_energies": {"favours_the_defect": "most", "chemical_potentials_from_elements_at_0_K_eV": {"Se": -0.42, "Ge": -0.07}, "in_equilibrium_with": ["the phases into which the crystal would decompose, in its place", "solid GeSe from Alexandria", "solid GeSe₂ from the Materials Project"]}, "opposite_growth": {"chemical_potentials_from_elements_at_0_K_eV": {"Se": -0.48, "Ge": 0.0}, "in_equilibrium_with": ["the phases into which the crystal would decompose, in its place", "elemental Ge", "solid GeSe from Alexandria"], "adds_to_formation_energy_eV": 0.13}}, "ground_state": {"method": "r²SCAN+rVV10", "program": "our DFT code", "energy_above_hull_meV_per_atom": 85, "magnetic_order": "none"}, "notes_on_the_results": {"notes": ["Aligned by the mean electrostatic potential, HSE06's valence-band top lies 0.04 eV below r²SCAN+rVV10's, and its conduction-band bottom 0.15 eV above r²SCAN+rVV10's, whose gap is 0.26 eV with the supercell's settings. These values leave out spin–orbit coupling, which narrows the ground state's gap by 0.14 eV. Unless it is said below, a deep level stays put while those edges move, so its depth changes by that edge's shift.", "The level (0/−2) takes more than one electron at once, but there the charge −1 lies 0.03 eV higher by a hydrogen-like estimate, so near that a negative U isn't shown. The level (−2/−4) takes more than one electron at once, but there the charge −3 lies 0.10 eV higher by a hydrogen-like estimate, so near that a negative U isn't shown.", "At a charge of 0, it has 2 Te at 2.69 to 2.75 Å, 2 Se at 3.08 to 3.19 Å and 1 Ge at 3.18 Å, where Ge had 3 Te at 2.75 Å (of which 1 Te is now 3.79 Å away), and lies 1.0 Å off the site. At a charge of −2, it has 2 Ge at 2.63 to 2.77 Å, 1 Te at 2.73 Å and 2 Se at 3.14 to 3.20 Å, where Ge had 3 Te at 2.75 Å (of which 2 Te are now 3.34 to 4.10 Å away), and lies 1.4 Å off the site. At a charge of −4, it has 3 Ge at 2.52 to 2.60 Å, where Ge had 3 Te at 2.75 Å (of which 3 Te are now 3.30 to 4.22 Å away), and lies 1.5 Å off the site, and 2 Ge atoms have moved 0.7 to 0.8 Å towards the defect's site.", "These energies put the crystal 85 meV per atom above its competing phases of other formulas, so it is taken as level with them, which narrows the chemical potentials' range or fixes them.", "That near the conduction-band bottom, and at so high a charge, (−2/−4) may not lie in the gap at all, given the error of the correction for the cell's size.", "With the Fermi level at the valence-band top, the formation energy is 2.06 eV at a charge of +2 and 1.77 eV at +1. By these runs those charges are never stable, and in a larger cell the defect may not keep them.", "With the Fermi level less than 0.10 eV below the conduction-band bottom its energy is below zero, so it would form until it had pushed the Fermi level back. No growth is in equilibrium with so unstable a crystal. Its own atoms' chemical potentials are on average 0.09 eV higher than those that are used, and one element's may be many times that, which would shift the formation energies, but not the levels.", "The remaining notes are on the crystal's structure and ground state.", "Another structure of this formula, one from the Materials Project in space group R-3m, whose strongest bonds, judged by their lengths, form a three-dimensional network, lies 11 meV per atom below the crystal.", "In r²SCAN+rVV10, a gap as narrow as this crystal's is often half the real one, or less."]}, "run_times": {"this_property": ["Our DFT code, r²SCAN single point, 2 runs (4 atoms): 5 s (100 k-points) and 7 s (432 k-points) on 4 vCPUs (AMD EPYC).", "Our DFT code, r²SCAN single point with band energies, 6 runs (4 atoms, 256 k-points): from 6 s (bands at 23 k-points) to 10 s (bands at 152 k-points) on 4 vCPUs (AMD EPYC), summing to 45 s.", "Our DFT code, HSE06 single point with band energies (4 atoms, 196 k-points, bands at 6 k-points): 80 s on 16 vCPUs (AMD EPYC).", "Our DFT code, r²SCAN DFPT Γ-point phonons, permittivity and Born charges with their ground state (4 atoms, 256 k-points, 864-point k-mesh for the density and further k-points of its own for the field's response): 37 s on 16 vCPUs (AMD EPYC).", "pydefect, finite-size charge corrections, 27 runs: 2 to 3 s each on 4 vCPUs (AMD EPYC), summing to 72 s.", "Its runs, timed or not, include those on the perfect crystal, and any on an element, but not those behind its hull of competing phases."]}}